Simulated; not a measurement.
{"formula": "SrLa3MgAlO8", "space_group": "Amm2", "property": "refractive index and optical absorption", "method": {"name": "r²SCAN by independent particles, moved to HSE06's gap, without excitons, local fields, phonons or spin–orbit coupling", "program": "dft", "known_error": "In our tests on 54 crystals with direct gaps over 1.2 eV, it missed the refractive index measured below the gap by 3% on average, while Abbe numbers were about a quarter too high, and absorption near the edge was often only half the measured."}, "notes": ["r²SCAN misplaces the f levels of La, so the transitions from or to them are unreliable.", "Coordinates of k are in the reciprocal axes of the conventional cell.", "The remaining notes are on the crystal's structure and ground state.", "The gap in r²SCAN is typically 20 to 30% too narrow, by our tests."], "values": {"refractive_index_at_long_wavelengths": 1.99, "electronic_permittivity": 3.97, "refractive_index_at_589_nm": 2.03, "refractive_index_at_589_nm_by_polarisation": {"along a": 2.01, "along b": 2.01, "along c": 2.07}, "birefringence_at_long_wavelengths": 0.058, "birefringence_at_589_nm": 0.06, "abbe_number": 41, "onset_of_direct_absorption_at_1_per_μm_eV": 5.16, "onset_above_band_gap_eV": 0.99, "onset_of_direct_absorption_at_10_per_μm_eV": 6.09, "direct_absorption_at_589_nm_per_μm": 0, "efficiency_of_an_ideal_solar_cell_0.5_μm_thick_by_direct_absorption_percent": 0.0}, "structure": {"cell": {"a": 5.396, "b": 5.415, "c": 12.601}, "sites": [["Sr", "2a", 0, 0, 0], ["La", "2a", 0, 0, 0.2799], ["La", "2b", 0.5, 0, 0.5041], ["La", "2b", 0.5, 0, 0.7825], ["Mg", "2b", 0.5, 0, 0.1374], ["Al", "2a", 0, 0, 0.6434], ["O", "2a", 0, 0, 0.4734], ["O", "2a", 0, 0, 0.8037], ["O", "2b", 0.5, 0, 0.3171], ["O", "2b", 0.5, 0, 0.968], ["O", "8f", 0.2435, 0.2397, 0.6443]], "relaxed_in": "r²SCAN", "starting_structure": "a calculated one from the Materials Project"}, "ground_state": {"method": "r²SCAN", "program": "dft", "energy_above_hull_meV_per_atom": 5, "magnetic_order": "none"}, "notes_on_the_results": {"notes": ["Every transition is moved up by 0.98 eV, which makes the least direct gap 4.26 eV, as in HSE06. The band gap in HSE06 is 4.17 eV, and without phonons nothing is absorbed between the two.", "The transition across r²SCAN's least direct gap, at the zone-boundary point k = (0, 0, 1), is forbidden or nearly so: its Kane energy 2|p|²/m is under 0.01 eV. The first transition at that point whose mean Kane energy is 1 eV or more lies 1.98 eV higher.", "Direct absorption that is under 1 per μm, but can still matter in a thick piece, begins at the least direct gap of 4.26 eV.", "Some polarisation reaches 1 per μm at 4.90 eV, and at 5.79 eV all of them do, a spread of 0.89 eV. By axis, it is first reached at 4.90 eV along a, 4.94 eV along b and 5.79 eV along c.", "Up to 11 eV, the mean ε₂, smoothed, has a peak of 6.6 at 9.6 eV.", "The onsets share the error of HSE06's gap. In our tests on crystals other than halides to which it gave 4 to 6 eV, HSE06 missed 14 measured band gaps by 0.4 eV on average, nearly always too narrow, and 28 edges of absorption by as much, either way."]}, "run_times": {"this_property": ["HSE06 single point with band energies (14 atoms, 36 k-points, bands at 4 k-points): 28 s on 16 vCPUs (AMD EPYC).", "r²SCAN single point with independent-particle optics, 2 runs (14 atoms, 96 k-points): 28 s (1 k-point for the optics, 64 empty bands) and 4.8 min (82 empty bands) on 4 vCPUs (AMD EPYC).", "Together these used 28 vCPU-minutes."]}}